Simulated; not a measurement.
{"formula": "Hf3Rh2Pd", "space_group": "Cmmm", "property": "orbital make-up of the electronic states", "method": {"name": "r²SCAN, with Löwdin's projections of the states", "program": "our DFT code", "known_error": "In our tests on 61 crystals, our DFT code and VASP agreed within 0.05 eV on a centre and 1 point on a share nine times in ten, but another choice of orbitals often changes a share by 10 to 60% of itself, and typically moves a centre by 0.1 eV, or by 0.3 for an early metal's d and 0.7 for a metal's p."}, "notes": ["Our DFT code projects the states on free atoms' orbitals, made orthogonal by Löwdin's method, and our own script averages over energy, so counts and shares are approximate.", "A shell's centre is the mean energy of the middle 80% of its filled states, over all its element's atoms, and its marks are the means around their 10% and 90% points. Its count includes its share of the bonds, so a formally empty shell has one too.", "Energies are from the Fermi level, and states are counted down to −12 eV, or −17 for Hf 5d. A shell may have gaps between its marks, so its centre is a mean and needn't be a level. Weight in a distant band can pull a mark far out, and the centre too.", "Densities of states are of both spins, and are converged to about 5%, except beside narrow peaks and in dips. Those at the Fermi level are averaged over about 0.1 eV, so beside a steep edge they take in its tail.", "The rest of the states lies in shells that aren't named, such as most elements' outer s, or in no orbital, as between the atoms. Most metals' empty p shells aren't projected on, so their neighbours' counts and shares take in part of that weight.", "These states are calculated without spin–orbit coupling, which would split Hf 5d."], "structure": {"cell": {"a": 4.697, "b": 14.072, "c": 3.181}, "sites": [["Hf", "2a", 0, 0, 0], ["Hf", "4i", 0, 0.3314, 0], ["Rh", "4j", 0, 0.1683, 0.5], ["Pd", "2c", 0.5, 0, 0.5]], "relaxed_in": "r²SCAN", "starting_structure": "a calculated one from the Alexandria database"}, "values": {"filled_shells": {"Hf 5d": {"electrons_per_atom": 2.9, "centre_eV": -3.08, "lower_mark_eV": -5.2, "upper_mark_eV": -0.4}, "Rh 4d": {"electrons_per_atom": 8.3, "centre_eV": -3.38, "lower_mark_eV": -4.8, "upper_mark_eV": -1.8}, "Pd 4d": {"electrons_per_atom": 9.2, "centre_eV": -4.13, "lower_mark_eV": -5.2, "upper_mark_eV": -2.3}}, "states_at_the_fermi_level_per_eV_per_atom": 0.86, "mean_states_per_eV_per_atom_in_ranges_from_the_fermi_level": {"−1.5 to 0 eV": 0.52, "−0.3 to 0 eV": 0.8, "0 to 0.3 eV": 0.88, "0 to 1.5 eV": 1.07}, "shares_at_the_fermi_level_percent": {"Hf 5d": 53, "Rh 4d": 24, "Pd 4d": 7, "the rest": 15}, "states_at_the_fermi_level_per_eV_per_atom_of_its_element": {"Hf 5d": 0.92, "Rh 4d": 0.62, "Pd 4d": 0.37}}, "ground_state": {"method": "r²SCAN", "program": "our DFT code", "energy_above_hull_meV_per_atom": 76, "magnetic_order": "none"}, "notes_on_the_results": {"notes": ["Within 1.5 eV of the Fermi level the density of states, per eV and atom and averaged over about 0.1 eV, is highest (1.26) at +1.20 eV. Within 1.5 eV of the Fermi level it is lowest (0.25) at −1.35 eV."]}, "run_times": {"this_property": ["Our DFT code, r²SCAN single point with density of states (6 atoms, 704 k-points, 4,725-point k-mesh for the density of states): 53 s on 16 vCPUs (Intel Xeon)."]}}